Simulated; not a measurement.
{"formula": "Zr2TiSnO8", "space_group": "P2", "property": "second-order optical susceptibility", "method": {"name": "r²SCAN perturbation theory to third order, for the electrons at low frequency with the ions held", "program": "The DFT code, with our own scripts for the figures over directions", "known_error": "In our tests on 17 crystals with gaps over 1.5 eV in r²SCAN, a main entry was typically 15% from the one measured with infrared light and at worst 3 times it, in NaNO₂, and small entries were far rougher."}, "notes": ["The response has local fields but no excitons, and keeps r²SCAN's own gap, which is about 3.4 eV on its k-mesh, though a mesh can miss the band edges.", "d is half of χ⁽²⁾, in Voigt's notation with x, y and z along a, b and c. Symmetry, and Kleinman's at low frequency, gives the entries that aren't listed, and all change sign in the inverted crystal.", "A powder's d is Kurtz and Perry's root mean square over orientations, which ignores phase matching. The largest d is a size, without its sign.", "Where a cation has a lone pair, as Pb, Bi and Sn can, r²SCAN can greatly overstate the polar distortion, as it did in PbTiO₃ and Sn₂P₂S₆.", "The values leave out spin–orbit coupling.", "The remaining notes are on the crystal's structure and ground state.", "In a wide-gap oxide of Ti, V, Nb, Ta, Mo or W, the gap in r²SCAN is typically 0 to 15% below the measured edge of absorption, by our tests."], "values": {"powder_d_pm_per_V": 2.26, "largest_d_with_pump_and_harmonic_polarised_alike_pm_per_V": 3.64, "light_polarised_for_that_d": "at θ = 58° from z and φ = 98° from x", "d_pm_per_V": {"d22": 3.42, "d23": 2.08, "d14": -0.45, "d16": 0.22}, "refractive_indices_for_light_polarised": {"along b": 2.155, "at θ = 58° from z and φ = 180° from x": 2.242, "at θ = 32° from z and φ = 0° from x": 2.263}, "miller_ratio_pm_per_V": 0.037}, "structure": {"cell": {"a": 4.824, "b": 5.693, "c": 5.15, "beta": 90.73}, "sites": [["Zr", "1a", 0, 0, 0], ["Zr", "1d", 0.5, 0.1359, 0.5], ["Ti", "1b", 0, 0.6456, 0.5], ["Sn", "1c", 0.5, 0.5064, 0], ["O", "2e", 0.2189, 0.9277, 0.6696], ["O", "2e", 0.2297, 0.7189, 0.1882], ["O", "2e", 0.2558, 0.4471, 0.6658], ["O", "2e", 0.2825, 0.2262, 0.1675]], "relaxed_in": "r²SCAN", "starting_structure": "a calculated one from the Materials Project"}, "ground_state": {"method": "r²SCAN", "program": "dft", "energy_above_hull_meV_per_atom": 52, "magnetic_order": "none"}, "notes_on_the_results": {"notes": ["Miller's ratio is the powder's d over the cube of the mean linear susceptibility. The run bounds its own numerical error at 0.02 pm/V in an entry of d."]}, "run_times": {"this_property": ["r²SCAN DFPT Raman tensors and χ⁽²⁾ with their ground state (12 atoms, 36 k-points, 4×4×4 k-mesh for the density and further k-points of its own for the field's response): 89 s on 16 vCPUs (Intel Xeon)."]}}